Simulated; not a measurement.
{"formula": "Cr2N", "space_group": "P-31m", "property": "dilute substitutional solute", "of": {"solute": "O", "on_the_site_of": "N"}, "method": {"name": "r²SCAN supercell, relaxed in a fixed cell and corrected for its strain", "program": "dft", "known_error": "In pure non-magnetic metals, plain r²SCAN missed 22 measured heats of solution by 0.13 eV on average and up to 0.5, 32 changes of volume by 0.6 Å³ and up to 3.8, with transition metals' the worst, and 18 bindings with a vacancy by 0.07 eV and up to 0.2, and all three heats at saturation were 0.3 to 0.7 eV too high; no compound was checked; no magnet was checked in this functional."}, "notes": ["One atom of O took the place of one of N in an antiferromagnetic supercell of 72 atoms that repeats every 9.7 Å, and the atoms were relaxed in the fixed cell. Each of two unlike sites was calculated.", "An element's sites are numbered in the order in which the structure lists them.", "The remaining notes are on the crystal's structure and ground state.", "A real form can lie above another if it is made at high pressure or temperature. DFT can also misrank two forms, as r²SCAN puts rutile above anatase, and hcp Co above bcc.", "r²SCAN can give a metal moments that are too large, or that the real one lacks, and can choose the wrong order.", "r²SCAN puts the magnetic metals Cr, Fe and Co too low in energy beside many of their compounds, so this crystal's energy above the hull may be too high."], "caution": "The crystal's structure or ground state is in some doubt; see the notes after the results.", "structure": {"cell": {"a": 4.852, "c": 4.534}, "sites": [["Cr", "6k", 0.3353, 0, 0.2454], ["N", "1a", 0, 0, 0], ["N", "2d", "1/3", "2/3", 0.5]], "relaxed_in": "r²SCAN", "starting_structure": "a measured one from the Crystallography Open Database"}, "values": {"replaces": "N", "site": ["N", "2d", "1/3", "2/3", 0.5], "heat_of_solution_from_its_element_eV": -2.79, "chemical_potential_of_the_replaced_atom_for_that_heat_from_its_element_eV": -1.72, "heat_of_solution_at_saturation_eV": 1.27, "change_of_volume_Å3_per_solute_atom": 3.4}, "ground_state": {"method": "r²SCAN", "program": "dft", "energy_above_hull_meV_per_atom": 138, "magnetic_order": "antiferromagnetic"}, "notes_on_the_results": {"notes": ["Its heat of solution on N2 is −2.79 eV, counted from O₂ molecules, so dissolving it gives off heat. By these energies the host lies above a mixture of other phases, and so can't grow in equilibrium. The conditions that those would set stand in for its growth, with a chemical potential, counted from the element at 0 K, of −1.72 eV for N. The heat would be −2.47 eV on N1. At saturation the heat on N2 is 1.27 eV, with chemical potentials, counted from the elements at 0 K, of −4.06 eV for O and −1.72 eV for N, in equilibrium with elemental Cr, solid CrN from the Materials Project and solid Cr₂O₃ from the Materials Project. The higher the heat at saturation, the less dissolves there. The other elements' sites weren't calculated, and may be cheaper. The host lies 138 meV per atom above its competing phases of other formulas, and is taken as level with them for the chemical potentials, which is a convention: setting them by the host and some of those phases could move a heat by many times that much.", "With the O on N2, relaxing moves the nearest atoms: 6 Cr by 0.05 Å outwards on average. The O stays on the site, and as nearest neighbours has 6 Cr at 2.01 to 2.07 Å. By the cell's stress and the host's bulk modulus, each atom of O would swell the crystal by 3.4 Å³, or 33% of a mean atom's volume. The O itself has next to no moment. The cell has a net moment of 1.44 μB.", "On N1 the O would change the volume by +1.7 Å³, and has 6 Cr at 2.00 Å.", "No site between the atoms was calculated. Each cell was relaxed again after the O had been pushed 0.3 Å off its place, so that no symmetry could hold it. That gained no more than 0.02 eV. A lower form may still have been missed. Zero-point motion and the entropy of vibrations are left out.", "The remaining notes are on the crystal's structure and ground state.", "Another structure of this formula, one built by analogy with a form of Mn₂N, in space group Pbcn, lies 11 meV per atom below the crystal.", "In its magnetic order, a distortion strains the crystal by up to 1.1% and shifts atoms by up to 0.08 Å, which is averaged out in the structure that is given."]}, "run_times": {"this_property": ["Choice of a supercell: 2 s on 16 vCPUs (AMD EPYC).", "r²SCAN single point (18 atoms, 768 k-points, spin-polarised): 31 s on 16 vCPUs (AMD EPYC).", "r²SCAN single point, 4 runs (spin-polarised): from 38 s (18 atoms, 768 k-points) to 7.5 min (72 atoms, 192 k-points) on 16 vCPUs (AMD EPYC), summing to 12 min.", "r²SCAN relaxation in a fixed cell, 6 runs (72 atoms, 3×3×3 k-mesh, spin-polarised): from 53 s (4 steps) to 5.2 min (8 steps) on 16 vCPUs (AMD EPYC), summing to 17 min.", "Together these used 8.1 vCPU-hours.", "Its runs, timed or not, include those on the perfect crystal, but not any shared ones behind its elements' energies and its competing phases."]}}